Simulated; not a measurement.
{"material": "amorphous Ge₄₄Te₃₂Se₂₄", "family": "selector and phase-change alloys", "design": {"base": "Ge", "second": "Se", "second_percent": 24, "third": "Te", "third_percent": 32, "fourth": null, "fourth_percent": 0}, "nominal_atomic_percent": {"Ge": 44.0, "Se": 24.0, "Te": 32.0}, "method": "One cell of this glass, which learned potentials quenched from the melt and DFT then relaxed. One cell's values scatter about the glass's. The melts were cooled under a load, which was chosen to bring six trial glasses near their measured densities. So fast a quench leaves more disorder than a real glass has, and the composition may really crystallise or unmix. VASP then calculated the cells in r²SCAN+rVV10 at one k-point, without spin. A cell counts as relaxed if no force is over 0.15 eV/Å. A learned potential proposes how the ions follow a strain or a field, and directions in which it slides are pinned. That can leave one cell's modulus a fifth too high. The moduli are Voigt's averages, an upper bound. Neighbours are counted within 0.4 Å of the sum of their covalent radii but not across four-membered rings, and their means are over the atoms. The mean bond length averages each kind of bond's median. The formation energy is from the elements' crystals and molecules, whose runs had their own cutoff and k-meshes, with no correction. The electrons' responses are plain r²SCAN's. The spectrum is of independent electrons on a finer mesh, with the empty bands raised by HSE06's shift. Tauc's line is fitted where α is 100,000 to 400,000 per cm. The index is at 1550 nm, from that spectrum alone. The index leaves out the defects' absorption, below the Tauc gap or under 0.25 eV in r²SCAN. A nearly gapless cell's index can be a fifth from the others'.", "check_against_measurements": {"summary": "Against measurements on chalcogenide films and glasses, this method's mean error, and its root-mean-square error in a change, were: density 3% low and 4% (32 cases, and 1 with no value); Young's modulus 14% low and 20% (32 cases); index 7% high and 11% (18 cases); dielectric constant κ 4% high and 24% (8 cases, and 2 with no value); Tauc gap 22% low and 29% (27 cases). Over amorphous materials of all sorts, they were 1% high and 2% for 50 bond lengths, and 1% high and 13% for 53 coordination numbers. Between like materials the Tauc gap did no better than predicting no change. There were too few cases to judge dielectric constant κ. No formation energy or thermal conductivity was compared.", "properties": {"density": {"bar": "met", "least_change_taken_as_resolved": "10%"}, "Young's modulus": {"bar": "missed, with an error in a change of 20%, against a bar of 13% and 44% for predicting no change", "least_change_taken_as_resolved": "22%"}, "refractive index": {"bar": "missed, with an error in a change of 11%, against a bar of 3.5% and 22% for predicting no change", "least_change_taken_as_resolved": "13%"}, "mean bond length": {"bar": "missed, with an error in a change of 2.7% among films, against a bar of 2% and 22% for predicting no change", "least_change_taken_as_resolved": "4%"}, "mean coordination number": {"bar": "missed, with an error in a change of 13% (15% among films), against a bar of 10% and 69% for predicting no change", "least_change_taken_as_resolved": "17%"}}, "failed": {"Tauc gap, between like materials": "an error in a change of 29%, against a bar of 9% and 24% for predicting no change"}}, "atoms_in_the_cell": {"Ge": 44, "Se": 24, "Te": 32}, "density_g_per_cm3": 4.99, "youngs_modulus_gpa": 23.429, "mean_coordination": 2.84, "mean_bond_length_angstrom": 2.55, "formation_energy_ev_per_atom": -0.03, "static_dielectric_constant": 21.016, "refractive_index": 3.833, "tauc_gap_ev": 0.701, "bulk_modulus_gpa": 17.904, "shear_modulus_gpa": 9.139, "electronic_dielectric_constant": 11.866, "hse06_gap_between_levels_at_gamma_ev": 0.831, "failures": [], "structure_from_the_learned_potential": {"cubic_cell_side_angstrom": 14.346, "positions_angstrom": {"Ge": [[13.386, 12.228, 7.063], [10.831, 4.722, 4.556], [10.198, 6.565, 1.433], [7.719, 4.116, 9.557], [5.21, 7.932, 5.719], [2.655, 2.637, 7.451], [0.126, 4.907, 5.594], [5.07, 2.174, 7.843], [5.639, 8.083, 1.449], [1.471, 6.914, 6.124], [11.093, 4.38, 9.853], [4.024, 5.132, 10.384], [4.263, 14.141, 7.594], [12.55, 8.285, 6.209], [5.059, 11.885, 2.005], [10.766, 12.609, 9.89], [13.383, 8.687, 1.499], [13.08, 6.332, 13.464], [1.269, 11.827, 3.831], [2.438, 0.57, 13.968], [9.332, 12.901, 7.02], [13.551, 2.343, 13.971], [3.211, 11.233, 10.583], [9.01, 7.351, 11.134], [11.666, 12.915, 0.571], [11.648, 13.706, 12.011], [0.452, 3.5, 11.539], [5.789, 8.648, 9.694], [3.665, 3.735, 0.39], [7.373, 4.833, 1.265], [0.726, 14.172, 11.284], [6.137, 1.446, 1.249], [4.724, 13.933, 0.381], [8.903, 2.218, 6.642], [4.074, 12.88, 5.419], [12.268, 11.308, 3.426], [11.653, 10.385, 7.045], [8.388, 13.809, 13.52], [5.412, 10.0, 13.076], [9.926, 2.286, 0.629], [5.67, 4.887, 3.008], [12.371, 8.813, 3.799], [11.41, 6.124, 6.586], [3.538, 9.445, 4.496]], "Se": [[11.517, 13.776, 7.706], [3.454, 11.388, 12.975], [12.997, 4.572, 7.459], [2.667, 11.039, 6.152], [9.195, 4.025, 2.674], [2.013, 0.413, 8.073], [6.664, 6.639, 10.625], [4.6, 7.881, 13.572], [12.212, 4.382, 0.217], [6.131, 13.743, 12.742], [0.493, 13.568, 13.593], [3.324, 10.179, 2.184], [9.633, 10.874, 5.855], [9.844, 1.051, 12.445], [10.299, 12.168, 2.502], [8.46, 12.558, 9.199], [6.811, 10.262, 11.162], [7.917, 6.941, 0.352], [13.402, 13.029, 4.678], [2.669, 1.167, 11.629], [1.576, 8.124, 4.077], [2.777, 13.851, 3.672], [10.83, 2.424, 5.231], [8.306, 0.221, 1.501]], "Te": [[13.935, 11.278, 1.295], [11.481, 10.085, 9.633], [13.18, 1.226, 10.253], [6.765, 3.844, 6.661], [0.255, 8.427, 7.808], [7.825, 0.101, 5.608], [9.351, 4.772, 11.915], [1.444, 2.378, 1.269], [6.735, 9.286, 7.332], [0.791, 11.867, 10.069], [1.605, 2.883, 5.094], [3.823, 6.109, 6.921], [11.473, 8.401, 13.977], [9.612, 6.278, 8.458], [6.177, 11.674, 4.392], [3.422, 5.758, 2.186], [9.884, 8.23, 3.566], [0.882, 7.296, 0.271], [1.661, 4.363, 9.139], [5.418, 2.68, 10.407], [13.174, 5.104, 3.342], [12.164, 1.165, 1.712], [5.171, 12.554, 9.397], [2.556, 5.097, 12.706], [6.894, 3.133, 13.704], [9.428, 1.992, 9.151], [6.993, 10.567, 0.755], [3.21, 8.703, 9.88], [7.042, 6.602, 4.429], [9.66, 11.645, 12.947], [13.407, 5.958, 10.964], [5.615, 2.346, 3.646]]}}, "structure_relaxed_by_dft": {"cubic_cell_side_angstrom": 14.507, "positions_angstrom": {"Ge": [[13.355, 12.332, 7.159], [10.812, 4.824, 4.481], [10.57, 6.694, 1.272], [8.028, 4.452, 9.545], [5.278, 7.826, 6.006], [2.546, 2.509, 7.472], [0.002, 4.874, 5.629], [4.993, 2.1, 7.89], [5.487, 8.504, 1.784], [1.394, 6.803, 6.304], [11.564, 4.789, 10.054], [3.973, 5.267, 10.277], [4.197, 14.17, 7.765], [12.621, 8.362, 6.218], [4.945, 12.199, 2.401], [10.821, 12.742, 10.055], [13.874, 8.825, 1.665], [13.489, 6.451, 13.625], [1.062, 11.703, 4.365], [2.642, 0.693, 13.943], [9.32, 12.976, 7.165], [13.85, 2.412, 13.937], [3.162, 11.341, 10.81], [8.753, 7.41, 12.138], [11.921, 12.626, 0.135], [11.771, 14.095, 12.022], [0.751, 3.519, 11.685], [5.722, 8.623, 10.152], [3.804, 3.819, 0.376], [7.617, 5.125, 1.156], [0.69, 14.372, 11.377], [6.168, 1.599, 0.933], [4.877, 14.043, 0.061], [8.881, 2.213, 6.613], [4.093, 12.702, 5.742], [12.434, 11.48, 3.334], [11.677, 10.443, 7.156], [8.389, 14.072, 13.431], [5.434, 10.254, 13.417], [10.032, 2.222, 0.217], [5.937, 5.022, 2.954], [12.532, 9.003, 3.812], [11.405, 6.201, 6.563], [3.57, 9.303, 4.865]], "Se": [[11.508, 13.877, 7.793], [3.485, 11.654, 13.185], [12.911, 4.501, 7.358], [2.908, 10.802, 6.65], [9.56, 4.198, 2.32], [1.904, 0.266, 8.058], [6.546, 6.641, 11.18], [4.645, 8.133, 14.013], [12.511, 4.475, 0.082], [6.252, 14.294, 12.496], [0.67, 13.794, 13.695], [3.481, 10.068, 2.566], [9.603, 10.906, 6.042], [9.807, 1.146, 12.256], [10.53, 12.137, 2.181], [8.493, 12.816, 9.382], [6.779, 10.371, 11.432], [8.265, 7.267, 0.243], [13.413, 13.171, 4.758], [2.577, 1.351, 11.543], [1.63, 8.01, 4.287], [2.631, 13.611, 4.062], [10.627, 2.477, 5.022], [8.389, 0.37, 1.216]], "Te": [[0.008, 11.41, 1.641], [11.453, 10.163, 9.747], [13.239, 1.269, 10.368], [6.667, 3.721, 6.62], [0.116, 8.399, 7.895], [7.857, 14.499, 5.675], [9.597, 4.818, 11.948], [1.546, 2.428, 1.153], [6.754, 9.084, 7.761], [0.76, 12.032, 10.189], [1.442, 2.805, 5.132], [3.777, 5.972, 7.031], [12.036, 8.651, 14.203], [10.03, 6.635, 8.707], [6.25, 11.6, 4.752], [3.627, 5.861, 2.22], [10.093, 8.287, 3.449], [1.112, 7.349, 0.365], [1.558, 4.334, 9.081], [5.419, 2.905, 10.353], [13.247, 5.12, 3.355], [12.22, 0.837, 1.088], [5.13, 12.577, 9.589], [2.724, 5.185, 12.802], [6.958, 3.5, 13.753], [9.733, 2.367, 9.03], [6.93, 10.901, 0.937], [3.123, 8.749, 10.336], [7.181, 6.605, 4.668], [9.635, 11.853, 13.059], [13.841, 6.283, 11.11], [5.82, 2.439, 3.401]]}}, "run_times": ["melt and quench on a learned NEP in LAMMPS, and an anneal on PET-MAD-S 1.6, 6 runs (100 atoms): 733 to 1,228 s each on 4 vCPUs (AMD EPYC, Intel Xeon).", "r²SCAN+rVV10 relaxation in VASP, 6 runs (100 atoms): 420 to 1,718 s each on 16 vCPUs (AMD EPYC, Intel Xeon).", "r²SCAN response to a field in VASP, 3 runs (100 atoms): 1,274 to 1,942 s each on 16 vCPUs (AMD EPYC, Intel Xeon).", "r²SCAN+rVV10 force constants in VASP, 3 runs (100 atoms): 475 to 529 s each on 16 vCPUs (AMD EPYC, Intel Xeon).", "r²SCAN+rVV10 elastic constants in VASP, 6 runs (100 atoms): 936 to 1,248 s each on 16 vCPUs (AMD EPYC).", "HSE06 levels in VASP, 4 runs (100 atoms): 232 to 259 s each on 16 vCPUs (AMD EPYC).", "r²SCAN optical spectrum in VASP, 4 runs (100 atoms): 631 to 716 s each on 16 vCPUs (AMD EPYC).", "r²SCAN response to a field in VASP, with no result: 95 s on 16 vCPUs (AMD EPYC)."]}